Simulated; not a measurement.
{"formula": "Ba6GaSb2", "space_group": "P-62m", "property": "magnetic moments under pressure", "method": {"name": "r²SCAN+rVV10, from cells of slightly less and more volume with the shape and atoms relaxed, at 0 K", "program": "dft", "known_error": "In our tests of r²SCAN on three strongly magnetic metals, the net moment's fall with pressure was within 12% of the measured one in two of them, but three times too small in YFe₂, and in 29 crystals whose d ln m/d ln V was 1 or more, another meta-GGA found no magnetic order in half, and typically differed by a factor of two in the rest."}, "notes": ["The values leave out spin–orbit coupling."], "caution": "Some of these results are doubtful; see the notes after them.", "structure": {"cell": {"a": 9.09, "c": 5.222}, "sites": [["Ba", "3f", 0.4194, 0, 0], ["Ba", "3g", 0.7483, 0, 0.5], ["Ga", "1a", 0, 0, 0], ["Sb", "2d", "1/3", "2/3", 0.5]], "relaxed_in": "r²SCAN+rVV10", "starting_structure": "a guess, made by putting other elements into another crystal's structure, and relaxing or resizing it with learned potentials"}, "values": {"log_moment_slope_with_log_volume": 3.27, "hydrostatic_bulk_modulus_GPa": 22.6}, "ground_state": {"method": "r²SCAN+rVV10", "program": "dft", "energy_above_hull_meV_per_atom": 23, "magnetic_order": "ferromagnetic", "kind_of_order_is_decided_in_this_method": false}, "notes_on_the_results": {"notes": ["With 2% less and more volume (steps of 0.02 in ln V), and the shape and atoms relaxed, in the same magnetic order, the pressure changes by +0.47 and −0.44 GPa, which is a bulk modulus of 22.6 GPa. Each 1% of volume changes a by 0.30% and c by 0.39%.", "The integral of the spin density's size, which is 0.15 μB per atom, changes by −6.68% when squeezed and by +6.38% when stretched, so d ln m/d ln V is 3.27. The net moment changes by −0.034 and +0.031 μB per formula unit.", "In this method a strain lowers the structure's energy, so it is mechanically unstable, and these results are for it with its symmetry kept.", "The remaining notes are on the crystal's structure and ground state.", "The magnetic order is undecided, since no order with opposed spins was tried. DFT often gives a metal weak moments that the real one lacks, so this one's may not be real."]}, "run_times": {"this_property": ["r²SCAN+rVV10 relaxation in a fixed cell, 5 runs (9 atoms, 360 k-points, spin-polarised): from 25 s (1 step) to 71 s (4 steps) on 16 vCPUs, summing to 3.9 min."]}}